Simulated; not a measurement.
{"formula": "C4HClN2S2", "space_group": "P2_1/c", "property": "relaxed structure and formation energy", "method": {"name": "r²SCAN+rVV10", "program": "dft", "known_error": "On molecular and organic crystals with hydrogen in our tests, none with a Hubbard U, it put 14 formation energies 0.1 eV per atom below their measured enthalpies, and made volumes 5% too small, on average. Its competing phases and elements may have used any of our builds. Put on one zero, their energies agreed within 0.13 meV per atom in nine of ten, but about one magnetic run in fifty ended in another state."}, "notes": ["The hull is built from a list of measured and predicted phases of these elements, in the same method. Most of those were relaxed by a learned potential and then loosely by DFT, which in a few left the potential's cell as it was.", "The cohesive energy is relative to free atoms, and not to free molecules.", "An organic compound can lie far above the hull and still keep, since its bonds change only over high barriers.", "The groups are judged by their atoms' distances, and leave out bonds to metals.", "A label such as C1 counts that element's sites, in the structure's order.", "The formation energy is relative to graphite, H₂ molecules, N₂ molecules, orthorhombic S₈ and Cl₂ molecules.", "Our list of phases has no other structure of this formula, so none was compared."], "caution": "Some of these results are doubtful; see the notes after them.", "values": {"formation_energy_eV_per_atom": 0.223, "energy_above_hull_meV_per_atom": 377, "cohesive_energy_eV_per_atom": 4.8, "band_gap_eV": 1.71, "gap_is_direct": true, "least_direct_gap_eV": 1.71, "density_g_per_cm3": 1.84, "volume_Å3_per_atom": 15.92, "magnetic_order": "none", "covalent_groups_of_non_metals_per_formula_unit": {"C4HClN2S2": 1}, "dimensions_of_bonding": 0, "is_polar": false, "nearest_neighbours_Å": {"C–H": 1.08, "C–N": 1.16, "C–C": 1.37, "N–S": 1.63, "C–Cl": 1.72, "C–S": 1.74}, "neighbours": {"C1": "1 N at 1.29 Å, 1 C at 1.45 Å (N–C–C 121°) and 1 Cl at 1.72 Å", "C2": "1 H at 1.08 Å and 2 C at 1.37 and 1.39 Å (C–C–C 119°)", "C3": "2 C at 1.37 and 1.45 Å (126° apart) and 1 S at 1.74 Å", "C4": "1 N at 1.16 Å and 1 C at 1.39 Å (N–C–C 176°)", "H": "1 C at 1.08 Å", "N1": "1 C at 1.29 Å and 1 S at 1.63 Å (C–N–S 117°)", "N2": "1 C at 1.16 Å", "S1": "1 N at 1.63 Å and 1 S at 2.09 Å (N–S–S 97°)", "S2": "1 C at 1.74 Å and 1 S at 2.09 Å (C–S–S 93°)", "Cl": "1 C at 1.72 Å"}, "lowest_mixture_of_other_formulas": [{"formula": "C", "share_of_atoms": 0.4}, {"formula": "N2", "space_group": "P4_2/mnm", "share_of_atoms": 0.175, "formation_energy_eV_per_atom": -0.047, "structure_is_from": "the Materials Project"}, {"formula": "S2Cl2", "space_group": "Fdd2", "share_of_atoms": 0.15, "formation_energy_eV_per_atom": -0.269, "structure_is_from": "the Materials Project"}, {"formula": "NH4Cl", "space_group": "P-43m", "share_of_atoms": 0.15, "formation_energy_eV_per_atom": -0.706, "structure_is_from": "the Materials Project"}, {"formula": "S", "share_of_atoms": 0.125}], "energy_above_that_mixture_meV_per_atom": 377}, "measured": ["The calculation began from the structure of COD 7239461 (doi:10.1039/C3RA47261B).", "Measured: volume 16.40 Å³/atom (100 K, diffraction)."], "structure": {"cell": {"a": 7.537, "b": 11.092, "c": 7.941, "beta": 106.38}, "sites": [["C", "4e", 0.0788, 0.2111, 0.3482], ["C", "4e", 0.1747, 0.0776, 0.9428], ["C", "4e", 0.1992, 0.1999, 0.9561], ["C", "4e", 0.2982, 0.0023, 0.0605], ["H", "4e", 0.062, 0.0382, 0.8414], ["N", "4e", 0.1089, 0.0974, 0.375], ["N", "4e", 0.4041, 0.5552, 0.664], ["S", "4e", 0.2869, 0.0592, 0.5357], ["S", "4e", 0.3816, 0.2333, 0.6121], ["Cl", "4e", 0.1121, 0.7429, 0.8149]], "relaxed_in": "r²SCAN+rVV10", "before_relaxation": {"source": "a measured one from the Crystallography Open Database", "space_group": "P2_1/c", "cell": {"a": 7.517, "b": 11.28, "c": 8.138, "beta": 108.04}, "sites": [["C", "4e", 0.0771, 0.2194, 0.3394], ["C", "4e", 0.1758, 0.0757, 0.9397], ["C", "4e", 0.1985, 0.1936, 0.9523], ["C", "4e", 0.301, 0.0002, 0.0602], ["H", "4e", 0.082, 0.045, 0.85], ["N", "4e", 0.104, 0.1079, 0.3615], ["N", "4e", 0.4046, 0.5561, 0.6638], ["S", "4e", 0.2824, 0.0679, 0.5262], ["S", "4e", 0.378, 0.2376, 0.6099], ["Cl", "4e", 0.1108, 0.7321, 0.8268]]}}, "notes_on_the_results": {"notes": ["DFT reaches this structure both by itself and after a learned potential has taken the relaxation's first steps. No distortion of lower symmetry was looked for, except any that an order of spins or orbitals brings, so the crystal may be unstable against one.", "The strongest bonds, judged by their lengths, form separate C₄HN₂S₂Cl groups, and the shortest contact between those is H–N at 2.37 Å. Between atoms other than H it is N–S at 2.82 Å.", "The relaxed crystal is itself among the listed phases, and the Materials Project or the COD lists a sample in its space group.", "No moments survive from a start with parallel spins.", "The band gap is direct, at a point near k = (0.5, 0.46, 0). Here k is in the reciprocal axes of the conventional cell.", "In our tests on crystals of molecules, so narrow a gap in r²SCAN+rVV10 was typically 25 to 40% narrower than HSE06's, which may itself be too narrow."]}, "run_times": {"relaxation_and_ground_state": ["The learned potential PET-MAD, first guess at the structure, which DFT may not use (40 atoms): 24 s on 4 vCPUs (AMD EPYC).", "r²SCAN+rVV10 single point, 2 runs (40 atoms, 20 k-points, spin-polarised): 15 to 17 s each on 16 vCPUs (AMD EPYC).", "r²SCAN+rVV10 relaxation, 5 runs (40 atoms): from 7 s (20 k-points, 2 steps) to 28 s (20 k-points, 13 steps) on 16 vCPUs, summing to 82 s.", "r²SCAN+rVV10 single point with band energies, 3 runs (40 atoms, 20 k-points): from 11 s (bands at 17 k-points) to 23 s (bands at 69 k-points) on 16 vCPUs (AMD EPYC), summing to 49 s.", "Together these used 45 vCPU-minutes."]}}